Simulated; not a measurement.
{"formula": "La3PtSe2", "space_group": "Immm", "property": "electric field gradients and quadrupole couplings", "method": {"name": "r²SCAN+rVV10", "program": "dft", "known_error": "In our tests on 74 crystals, 83 quadrupole couplings of various elements lay typically 10% from the measured ones, and within 25% four times in five, though small ones can be far off."}, "notes": ["The gradients are for atoms at rest. Vzz is the tensor's principal value of largest size. A coupling is the size of eQVzz/h, for the isotope's tabulated quadrupole moment Q (Stone, IAEA, INDC(NDS)-0833, 2021). A site's number counts its element's sites in the structure's order.", "Spin–orbit coupling is left out, which can move the gradients at and beside Pt. In our tests it moved some heavy elements' by next to nothing, and Bi's in Bi₂Se₃ by over half."], "caution": "Some of these results are doubtful; see the notes after them.", "structure": {"cell": {"a": 4.164, "b": 6.237, "c": 13.118}, "sites": [["La", "2a", 0, 0, 0], ["La", "4i", 0, 0, 0.3469], ["Pt", "2d", 0.5, 0, 0.5], ["Se", "4j", 0.5, 0, 0.1712]], "relaxed_in": "r²SCAN+rVV10", "starting_structure": "a calculated one from the Alexandria database"}, "values": {"sites": {"La1": {"Vzz_1e21_V_per_m2": -9.6, "asymmetry": 0.25, "Vzz_axis": "along b (towards a neighbouring Pt)", "isotope": "139La", "quadrupole_coupling_size_MHz": 47.8, "highest_NQR_line_MHz": 10.2}, "La2": {"Vzz_1e21_V_per_m2": 3.22, "asymmetry": 0.73, "Vzz_axis": "along a", "isotope": "139La", "quadrupole_coupling_size_MHz": 16.1, "highest_NQR_line_MHz": 3.24}, "Pt": {"Vzz_1e21_V_per_m2": null}, "Se": {"Vzz_1e21_V_per_m2": -0.74, "asymmetry": 0.98}}}, "ground_state": {"method": "r²SCAN+rVV10", "program": "dft", "energy_above_hull_meV_per_atom": 45, "magnetic_order": "none"}, "notes_on_the_results": {"notes": ["In 10²¹ V/m², Vzz comes out as −50.1 (asymmetry 0.30) at Pt. That isn't given as a value, since it's what is left of large parts that cancel, on which our codes have disagreed.", "At Se, a coarser mesh of k-points may change the gradient by up to a quarter, or by 0.04 × 10²¹ V/m² where it is small.", "Where the asymmetry is near 1, Vzz's sign and axis say little."]}, "run_times": {"this_property": ["r²SCAN+rVV10 single point with electric field gradients, 2 runs (6 atoms): 12 s (1,080 k-points) and 22 s (2,560 k-points) on 16 vCPUs (AMD EPYC)."]}}